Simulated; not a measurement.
{"formula": "MnPdAs", "space_group": "Pnma", "property": "orbital make-up of the electronic states", "method": {"name": "r²SCAN, with Löwdin's projections of the states", "program": "our DFT code", "known_error": "In our tests on 61 crystals, our DFT code and VASP agreed within 0.05 eV on a centre and 1 point on a share nine times in ten, but another choice of orbitals often changes a share by 10 to 60% of itself, and typically moves a centre by 0.1 eV, or by 0.3 for an early metal's d and 0.7 for a metal's p."}, "notes": ["Our DFT code projects the states on free atoms' orbitals, made orthogonal by Löwdin's method, and our own script averages over energy, so counts and shares are approximate.", "A shell's centre is the mean energy of the middle 80% of its filled states, over all its element's atoms, and its marks are the means around their 10% and 90% points. Its count includes its share of the bonds, so a formally empty shell has one too.", "Energies are from the Fermi level, and states are counted down to −12 eV, or −17 for As 4s and As 4p. A shell may have gaps between its marks, so its centre is a mean and needn't be a level. Weight in a distant band can pull a mark far out, and the centre too.", "Densities of states are of both spins, and are converged to about 5%, except beside narrow peaks and in dips. Those at the Fermi level are averaged over about 0.1 eV, so beside a steep edge they take in its tail.", "The rest of the states lies in shells that aren't named, such as most elements' outer s, or in no orbital, as between the atoms. Most metals' empty p shells aren't projected on, so their neighbours' counts and shares take in part of that weight.", "The remaining notes are on the crystal's structure and ground state.", "r²SCAN can give a metal moments that are too large, or that the real one lacks, and can choose the wrong order.", "r²SCAN's large moments on Mn made several metals' volumes over 5% too large in our tests."], "values": {"filled_shells": {"Mn 3d": {"electrons_per_atom": 5.5, "centre_eV": -3.56, "lower_mark_eV": -5.1, "upper_mark_eV": -1.7}, "Pd 4d": {"electrons_per_atom": 9.2, "centre_eV": -3.66, "lower_mark_eV": -5.7, "upper_mark_eV": -1.7}, "As 4s": {"electrons_per_atom": 1.7, "centre_eV": -12.01, "lower_mark_eV": -13.0, "upper_mark_eV": -5.1}, "As 4p": {"electrons_per_atom": 4.0, "centre_eV": -4.44, "lower_mark_eV": -6.7, "upper_mark_eV": -0.9}}, "states_at_the_fermi_level_per_eV_per_atom": 0.25, "mean_states_per_eV_per_atom_in_ranges_from_the_fermi_level": {"−1.5 to 0 eV": 0.46, "−0.3 to 0 eV": 0.25, "0 to 0.3 eV": 0.27, "0 to 1.5 eV": 0.58}, "shares_at_the_fermi_level_percent": {"As 4p": 41, "Pd 4d": 28, "Mn 3d": 12, "As 4s": 5, "the rest": 13}, "states_at_the_fermi_level_per_eV_per_atom_of_its_element": {"Mn 3d": 0.094, "Pd 4d": 0.21, "As 4s": 0.042, "As 4p": 0.32}}, "structure": {"cell": {"a": 6.459, "b": 3.869, "c": 7.7}, "sites": [["Mn", "4c", 0.0411, 0.25, 0.1864], ["Pd", "4c", 0.1402, 0.25, 0.571], ["As", "4c", 0.2354, 0.25, 0.8824]], "relaxed_in": "r²SCAN", "starting_structure": "a calculated one from the Open Quantum Materials Database"}, "ground_state": {"method": "r²SCAN", "program": "our DFT code", "energy_above_hull_meV_per_atom": 30, "magnetic_order": "ferromagnetic"}, "notes_on_the_results": {"notes": ["Within 1.5 eV of the Fermi level the density of states, per eV and atom and averaged over about 0.1 eV, is highest (1.00) at +0.85 eV. Within 1.5 eV of the Fermi level it is lowest (0.22) at +0.40 eV."]}, "run_times": {"this_property": ["Our DFT code, r²SCAN single point with density of states (12 atoms, 270 k-points, 1,530-point k-mesh for the density of states, spin-polarised): 85 s on 16 vCPUs (Intel Xeon)."]}}